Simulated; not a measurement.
{"formula": "Sc2Pt9Sb", "space_group": "P4/mmm", "property": "relaxed structure and formation energy", "method": {"name": "r²SCAN", "program": "our DFT code", "known_error": "On alloys and other crystals with few anions or none in our tests, it missed measured formation enthalpies by 0.05 eV per atom and volumes by 1.5% on average. Its competing phases and elements may have used any of our builds. Put on one zero, their energies agreed within 0.13 meV per atom in nine of ten, but about one magnetic run in fifty ended in another state."}, "notes": ["A learned potential took the relaxation's first steps, and DFT finished it. No distortion of lower symmetry was looked for, except any that an order of spins or orbitals brings, so the crystal may be unstable against one.", "The values with spin–orbit coupling rest on a further run, with no atom moved. All the others leave it out. In our tests on six compounds, our DFT code and VASP differed by 0.01 eV per atom on average in the coupling's effect on the formation energy.", "The hull is built from a list of measured and predicted phases of these elements, in the same method. Most of those were relaxed by a learned potential and then loosely by DFT, which in a few left the potential's cell as it was.", "In our tests the cohesive energies of 22 transition metals missed by 0.4 eV per atom on average, and a compound carries its elements' errors in proportion.", "The states at the Fermi level are averaged over about 0.1 eV.", "A label such as Pt1 counts that element's sites, in the structure's order.", "The formation energy is relative to hcp Sc (ferromagnetic in r²SCAN, unlike the real metal; the moments lower that metal by about 40 meV per Sc atom), fcc Pt and rhombohedral Sb.", "Our list of phases has no other structure of this formula, so none was compared."], "values": {"formation_energy_eV_per_atom": -0.816, "energy_above_hull_meV_per_atom": 37, "cohesive_energy_eV_per_atom": 5.96, "band_gap_eV": 0.0, "states_at_fermi_level_per_eV_per_atom": 0.5, "unenhanced_sommerfeld_coefficient_mJ_per_K2_per_mol_of_atoms": 1.17, "density_g_per_cm3": 16.99, "volume_Å3_per_atom": 16.03, "magnetic_order": "none", "formation_energy_with_spin_orbit_eV_per_atom": -0.78, "band_gap_with_spin_orbit_eV": 0.0, "states_at_fermi_level_with_spin_orbit_per_eV_per_atom": 0.46, "dimensions_of_bonding": 3, "is_polar": false, "nearest_neighbours_Å": {"Sc–Pt": 2.79, "Pt–Pt": 2.81, "Pt–Sb": 2.82}, "neighbours": {"Sc": "12 Pt (4 at 2.79, 4 at 2.82 and 4 at 2.83 Å) [cuboctahedron]", "Pt1": "4 Sb at 2.82 Å and 8 Pt at 2.88 Å [cuboctahedron]", "Pt2": "4 Sc at 2.79 Å and 8 Pt at 2.82 Å [cuboctahedron]", "Pt3": "8 Pt (4 at 2.81 and 4 at 2.82 Å) and 4 Sc at 2.82 Å [cuboctahedron]", "Pt4": "8 Pt (2 at 2.81, 4 at 2.82 and 2 at 2.88 Å), 2 Sc at 2.83 Å and 2 Sb at 2.88 Å [cuboctahedron]", "Sb": "12 Pt (4 at 2.82 and 8 at 2.88 Å) [cuboctahedron]"}, "shortest_distances_of_other_pairs_Å": {"Sc–Sc": 3.92, "Sb–Sb": 3.99}, "lowest_mixture_of_other_formulas": [{"formula": "ScPt5Sb", "space_group": "P4/mmm", "share_of_atoms": 0.583, "formation_energy_eV_per_atom": -0.818, "structure_is_by_analogy": true}, {"formula": "ScPt3", "space_group": "Pm-3m", "share_of_atoms": 0.267, "formation_energy_eV_per_atom": -1.119, "structure_is_from": "the Materials Project"}, {"formula": "ScPt8", "space_group": "I4/mmm", "share_of_atoms": 0.15, "formation_energy_eV_per_atom": -0.518, "structure_is_from": "OQMD"}], "energy_above_that_mixture_meV_per_atom": 37}, "structure": {"cell": {"a": 3.987, "c": 12.097}, "sites": [["Sc", "2g", 0, 0, 0.3382], ["Pt", "1c", 0.5, 0.5, 0], ["Pt", "2e", 0, 0.5, 0.5], ["Pt", "2h", 0.5, 0.5, 0.3348], ["Pt", "4i", 0, 0.5, 0.1716], ["Sb", "1a", 0, 0, 0]], "relaxed_in": "r²SCAN", "before_relaxation": {"source": "a calculated one from the Alexandria database", "space_group": "P4/mmm", "cell": {"a": 4.024, "c": 12.143}, "sites": [["Sc", "2g", 0, 0, 0.3385], ["Pt", "1c", 0.5, 0.5, 0], ["Pt", "2e", 0, 0.5, 0.5], ["Pt", "2h", 0.5, 0.5, 0.3347], ["Pt", "4i", 0, 0.5, 0.1716], ["Sb", "1a", 0, 0, 0]]}}, "notes_on_the_results": {"notes": ["The relaxed crystal is itself among the listed phases, one from Alexandria.", "No lower state came from starting with parallel spins."]}, "run_times": {"relaxation_and_ground_state": ["The learned potential PET-MAD, first guess at the structure, which DFT may not use (12 atoms): 14 s on 4 vCPUs (AMD EPYC).", "Our DFT code, r²SCAN single point, 5 runs (12 atoms): from 11 s (243 k-points, light settings) to 23 s (486 k-points) on 4 vCPUs (AMD EPYC), summing to 80 s.", "Our DFT code, r²SCAN relaxation (12 atoms, 243 k-points, 5 steps): 11 s on 16 vCPUs (AMD EPYC).", "Our DFT code, r²SCAN single point with band energies (12 atoms, 256 k-points, bands at 126 k-points): 16 s on 16 vCPUs (AMD EPYC).", "Our DFT code, r²SCAN single point with density of states (12 atoms, 150 k-points, 1,200-point k-mesh for the density of states): 13 s on 16 vCPUs (AMD EPYC).", "Our DFT code, r²SCAN+SOC single point with density of states (12 atoms, 150 k-points, 1,200-point k-mesh for the density of states): 34 s on 16 vCPUs (AMD EPYC).", "Together these used 26 vCPU-minutes."]}}